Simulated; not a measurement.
{"formula": "Li2In2SiS6", "space_group": "Cc", "property": "phonon spectrum", "method": {"name": "harmonic phonons by finite displacements in r²SCAN", "program": "The DFT code for the forces and phonopy 4.13 for the interpolation, with our own scripts for the force constants and sums", "known_error": "In our tests of r²SCAN on insulators without moments, the highest optical frequency at Γ, without any longitudinal shift, was typically 1.3% from the measured one (91 crystals) and the entropy at 298 K 1.2% (62), with nine in ten within about 6 and 4%, but one soft polar mode was 30% too low."}, "notes": ["The force constants are from frozen waves at 6 distinct wavevectors, on a superlattice that is at least 14 Å across.", "The LO–TO splitting is from Born charges and ε∞ found by perturbation theory with r²SCAN.", "The optical frequencies at Γ are without the shift of the longitudinal modes.", "The sums over the modes are given whether or not the crystal survives to each temperature, and leave out anharmonicity and thermal expansion.", "An instability between the calculated wavevectors could be missed, as could a weak one to a uniform strain.", "The Debye temperature is that of a Debye spectrum with the same mean frequency, and can lie far from the usual one, which rests on the sound waves.", "The dispersion's lines are in the reciprocal axes of the conventional cell, and run from Γ up to the wave that doubles the primitive cell. A point with * is interpolated, which is least sure for the lowest branches, and can make a real mode imaginary. At ζ = 0 the longitudinal modes have their shift for that direction.", "Wavevectors q are in the reciprocal axes of the conventional cell.", "The remaining notes are on the crystal's structure and ground state.", "The gap in r²SCAN is typically 20 to 30% too narrow, by our tests."], "values": {"has_imaginary_modes": false, "highest_frequency_cm-1": 581, "optical_frequencies_at_gamma_cm-1": [50, 54, 57, 61, 68, 70, 75, 78, 89, 89, 95, 104, 105, 108, 110, 128, 138, 144, 145, 148, 157, 158, 170, 193, 194, 206, 212, 232, 232, 250, 256, 262, 266, 276, 282, 283, 286, 291, 292, 296, 296, 298, 300, 302, 304, 310, 313, 317, 318, 325, 328, 329, 331, 340, 350, 410, 419, 524, 524, 535, 559, 566, 566], "highest_longitudinal_frequency_at_gamma_cm-1": 575, "frequencies_at_zone_boundary_cm-1": {"q = (0, 0, 1/2)": [32, 32, 35, 35, 58, 58, 65, 65, 73, 73, 80, 80, 94, 94, 104, 104, 110, 110, 134, 134, 145, 145, 150, 150, 164, 164, 194, 194, 211, 211, 235, 235, 254, 254, 266, 266, 278, 278, 284, 284, 291, 291, 298, 298, 303, 303, 307, 307, 312, 312, 321, 321, 326, 326, 332, 332, 354, 354, 415, 415, 524, 524, 556, 556, 569, 569], "q = (1/2, 1/2, 0)": [41, 47, 52, 57, 59, 63, 65, 71, 77, 85, 89, 90, 92, 95, 101, 108, 118, 123, 124, 137, 142, 152, 153, 160, 168, 172, 195, 201, 204, 215, 231, 232, 254, 258, 265, 271, 275, 278, 285, 288, 289, 291, 294, 298, 300, 303, 304, 307, 311, 314, 318, 321, 326, 328, 330, 337, 344, 355, 409, 411, 521, 531, 534, 553, 563, 580], "q = (1/2, 1/2, 1/2)": [46, 47, 50, 54, 58, 61, 65, 69, 77, 80, 83, 88, 90, 96, 104, 109, 120, 122, 129, 137, 145, 150, 155, 162, 167, 170, 195, 201, 204, 215, 230, 233, 253, 259, 265, 271, 273, 277, 285, 289, 290, 295, 296, 299, 301, 302, 303, 307, 309, 313, 316, 322, 325, 327, 333, 339, 346, 352, 409, 411, 520, 528, 538, 553, 562, 581], "q = (1, 0, 0)": [47, 52, 53, 56, 59, 61, 66, 67, 73, 81, 82, 87, 95, 95, 102, 103, 120, 125, 129, 136, 143, 147, 159, 166, 167, 169, 189, 193, 205, 210, 232, 233, 252, 257, 266, 275, 278, 282, 282, 286, 290, 292, 297, 298, 300, 301, 307, 310, 311, 315, 316, 321, 323, 327, 333, 334, 348, 350, 406, 410, 530, 534, 536, 540, 570, 572], "q = (1, 0, 1/2)": [50, 50, 54, 54, 59, 59, 70, 70, 80, 80, 83, 83, 97, 97, 104, 104, 122, 122, 133, 133, 140, 140, 162, 162, 171, 171, 190, 190, 207, 207, 232, 232, 254, 254, 270, 270, 279, 279, 286, 286, 290, 290, 297, 297, 302, 302, 306, 306, 312, 312, 319, 319, 326, 326, 337, 337, 346, 346, 408, 408, 534, 534, 537, 537, 571, 571]}, "dispersion_cm-1": {"(ζ, 0, 0)": {"ζ = 0": [0, 0, 0, 50, 54, 57, 61, 68, 72, 75, 79, 89, 90, 95, 105, 105, 108, 110, 128, 139, 144, 145, 149, 158, 158, 170, 193, 194, 206, 212, 232, 236, 256, 260, 262, 268, 276, 283, 283, 286, 292, 292, 296, 297, 299, 302, 303, 310, 313, 317, 318, 322, 325, 328, 330, 340, 349, 350, 410, 419, 524, 535, 537, 559, 566, 575], "ζ = 1/2*": [30, 34, 48, 53, 55, 60, 62, 69, 77, 79, 83, 89, 92, 93, 102, 105, 113, 117, 128, 134, 141, 143, 157, 157, 161, 173, 191, 193, 206, 210, 232, 234, 254, 258, 268, 270, 277, 280, 284, 286, 292, 292, 294, 295, 300, 302, 306, 310, 311, 315, 318, 321, 326, 327, 331, 337, 349, 349, 408, 415, 530, 533, 535, 551, 567, 573], "ζ = 1": [47, 52, 53, 56, 59, 61, 66, 67, 73, 81, 82, 87, 95, 95, 102, 103, 120, 125, 129, 136, 143, 147, 159, 166, 167, 169, 189, 193, 205, 210, 232, 233, 252, 257, 266, 275, 278, 282, 282, 286, 290, 292, 297, 298, 300, 301, 307, 310, 311, 315, 316, 321, 323, 327, 333, 334, 348, 350, 406, 410, 530, 534, 536, 540, 570, 572]}, "(0, ζ, 0)": {"ζ = 0": [0, 0, 0, 50, 54, 57, 61, 68, 70, 75, 78, 89, 89, 96, 104, 105, 108, 111, 128, 138, 144, 145, 148, 157, 160, 170, 194, 198, 206, 214, 232, 237, 250, 256, 266, 267, 278, 283, 283, 286, 291, 292, 296, 296, 297, 300, 304, 305, 311, 317, 318, 323, 328, 329, 331, 339, 348, 355, 411, 419, 524, 532, 535, 564, 566, 572], "ζ = 1/2*": [44, 52, 53, 54, 58, 62, 64, 75, 75, 84, 90, 91, 93, 96, 97, 105, 118, 119, 125, 140, 142, 148, 158, 160, 167, 173, 195, 202, 205, 213, 232, 233, 252, 257, 268, 271, 274, 279, 283, 287, 289, 291, 294, 298, 301, 302, 305, 307, 311, 314, 318, 321, 326, 329, 330, 337, 345, 352, 409, 411, 524, 531, 534, 549, 569, 575], "ζ = 1": [47, 52, 53, 56, 59, 61, 66, 67, 73, 81, 82, 87, 95, 95, 102, 103, 120, 125, 129, 136, 143, 147, 159, 166, 167, 169, 189, 193, 205, 210, 232, 233, 252, 257, 266, 275, 278, 282, 282, 286, 290, 292, 297, 298, 300, 301, 307, 310, 311, 315, 316, 321, 323, 327, 333, 334, 348, 350, 406, 410, 530, 534, 536, 540, 570, 572]}, "(0, 0, ζ)": {"ζ = 0": [0, 0, 0, 50, 55, 57, 61, 68, 70, 75, 80, 89, 89, 95, 104, 105, 110, 111, 128, 141, 144, 145, 148, 158, 158, 170, 193, 195, 210, 212, 232, 234, 254, 256, 262, 267, 276, 283, 283, 286, 292, 295, 296, 297, 300, 302, 302, 310, 312, 313, 318, 320, 325, 328, 330, 340, 350, 355, 410, 419, 524, 524, 555, 559, 566, 570], "ζ = 1/4*": [17, 18, 33, 46, 46, 62, 62, 68, 72, 73, 80, 86, 89, 97, 104, 105, 108, 111, 130, 139, 144, 145, 148, 155, 160, 168, 194, 194, 210, 211, 234, 234, 254, 255, 264, 267, 276, 282, 284, 284, 291, 293, 297, 298, 301, 303, 304, 309, 311, 312, 320, 320, 325, 327, 331, 337, 352, 355, 412, 418, 524, 524, 555, 558, 567, 570], "ζ = 1/2": [32, 32, 35, 35, 58, 58, 65, 65, 73, 73, 80, 80, 94, 94, 104, 104, 110, 110, 134, 134, 145, 145, 150, 150, 164, 164, 194, 194, 211, 211, 235, 235, 254, 254, 266, 266, 278, 278, 284, 284, 291, 291, 298, 298, 303, 303, 307, 307, 312, 312, 321, 321, 326, 326, 332, 332, 354, 354, 415, 415, 524, 524, 556, 556, 569, 569]}}, "density_of_states": {"bin_width_cm-1": 40, "percent_of_modes": [1, 13, 12, 9, 6, 6, 9, 20, 10, 0, 3, 0, 0, 6, 3]}, "mean_frequency_cm-1": 240, "mean_frequency_by_element_cm-1": {"Li": 265, "In": 121, "Si": 406, "S": 243}, "debye_temperature_of_the_mean_frequency_K": 460, "widest_gap_cm-1": 101, "branch_groups": [{"branches": 26, "range_cm-1": [0, 174], "kinetic_energy_percent": {"S": 53, "In": 37}}, {"branches": 4, "range_cm-1": [189, 215], "kinetic_energy_percent": {"S": 48, "Li": 31, "Si": 15}}, {"branches": 2, "range_cm-1": [230, 237], "kinetic_energy_percent": {"S": 45, "Li": 37, "Si": 12}}, {"branches": 26, "range_cm-1": [250, 355], "kinetic_energy_percent": {"S": 59, "Li": 32}}, {"branches": 2, "range_cm-1": [406, 419], "kinetic_energy_percent": {"S": 98}}, {"branches": 6, "range_cm-1": [520, 581], "kinetic_energy_percent": {"Si": 63, "S": 37}}], "zero_point_energy_meV_per_atom": 44.6, "vibrational_free_energy_meV_per_atom": {"50 K": 44, "100 K": 41, "200 K": 25, "298 K": 1, "600 K": -116, "1000 K": -328}, "vibrational_entropy_J_per_K_mol_atoms": {"50 K": 3.3, "100 K": 9.3, "200 K": 20.1, "298 K": 28.3, "600 K": 44.5, "1000 K": 56.9}, "isochoric_heat_capacity_J_per_K_mol_atoms": {"50 K": 5.7, "100 K": 11.9, "200 K": 19.1, "298 K": 21.8, "600 K": 24.1, "1000 K": 24.6}, "isochoric_specific_heat_at_298_K_J_per_g_K": 0.517, "mean_on_site_force_constant_N_per_m": {"Li": 31, "In": 158, "Si": 331, "S": 142}, "rms_displacement_along_one_axis_at_298_K_Å": {"Li": 0.171, "In": 0.117, "Si": 0.099, "S": 0.121}, "rms_displacement_along_one_axis_at_0_K_Å": {"Li": 0.103, "In": 0.043, "Si": 0.049, "S": 0.057}, "rms_displacement_by_axis_at_298_K_Å": {"Li": {"a": 0.169, "b": 0.177, "c": 0.168}, "In": {"a": 0.11, "b": 0.13, "c": 0.106}, "Si": {"a": 0.094, "b": 0.105, "c": 0.096}, "S": {"a": 0.117, "b": 0.126, "c": 0.12}}}, "structure": {"cell": {"a": 12.17, "b": 7.077, "c": 12.15, "beta": 110.04}, "sites": [["Li", "4a", 0, 0.101, 0], ["Li", "4a", 0.2082, 0.2937, 0.6599], ["In", "4a", 0.0218, 0.4022, 0.3093], ["In", "4a", 0.344, 0.0694, 0.0046], ["Si", "4a", 0.2741, 0.2322, 0.2483], ["S", "4a", 0.0159, 0.2545, 0.4916], ["S", "4a", 0.2007, 0.2563, 0.0638], ["S", "4a", 0.2065, 0.0142, 0.7998], ["S", "4a", 0.2259, 0.4768, 0.3226], ["S", "4a", 0.3953, 0.2293, 0.6189], ["S", "4a", 0.4587, 0.2428, 0.3046]], "relaxed_in": "r²SCAN", "starting_structure": "a measured one from the Crystallography Open Database"}, "ground_state": {"method": "r²SCAN", "program": "dft", "energy_above_hull_meV_per_atom": 0, "magnetic_order": "none"}, "notes_on_the_results": {"notes": ["The zone's boundary is listed only where a wave doubles the cell. The softest mode there has 53% of its kinetic energy on In and 39% on S."]}, "run_times": {"this_property": ["r²SCAN single point (22 atoms, 32 k-points): 35 s on 4 vCPUs (Intel Xeon).", "r²SCAN single point, 299 runs: from 5 s (22 atoms, 32 k-points) to 53 s (44 atoms, 16 k-points) on 16 vCPUs, summing to 1.7 h.", "r²SCAN DFPT permittivity and Born charges with their ground state (22 atoms, 32 k-points, further k-points of its own for the field's response): 53 s on 16 vCPUs (AMD EPYC).", "phonopy, phonon spectrum and thermal properties from given force constants (22 atoms): 6 s on 4 vCPUs (AMD EPYC).", "phonopy, phonon density of states from given force constants (22 atoms): 3 s on 4 vCPUs (AMD EPYC).", "phonopy, phonon dispersion from given force constants (22 atoms): 2 s on 4 vCPUs (AMD EPYC).", "Together these used 27 vCPU-hours."]}}